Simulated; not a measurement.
{"series": "on bare Ru(0001): RuL₂ dissociates at its bond to L", "what_changes": "the ligand L", "about": "These values are gathered from the members' own records, and the series may have further members that aren't given here. A pair of members is compared in the methods that have both. The methods disagree on it if two put it in opposite orders, each by more than any stated margin, and it's otherwise too close to tell if one is within that margin. Signs are counted likewise. A percentage is null where the mean size is within the margin. Agreement between methods doesn't show that they're right.", "quantities": [{"quantity": "the reaction energy, in eV", "methods_and_checks": ["Plane-wave PAW DFT on slabs in the DFT code, with no zero-point terms. A learned potential proposed the structures, r²SCAN+rVV10 converged them, and any other method is a single point on those. This sort of step missed our check against measurements. Against 10 barriers from the gas to the dissociation of H₂, CH₄ and NH₃ on elemental metals, derived from experiments, r²SCAN+rVV10 was off by 0.34 eV on average (55% of their mean size), and too low in 9. Of 24 differences over 0.3 eV between those cases, r²SCAN+rVV10 had the right sign in 24, and was off by 0.26 eV (35%) on average. Most of the references are for a rigid face, where ours relaxes. That of H₂ on Ru is on the way in from the gas, where ours is a later saddle. No precursor was checked. RPBE has no dispersion term, so can put a state that dispersion binds, as it does a large adsorbed molecule, far too high. The methods' agreement is therefore also counted without it."], "members": [{"member": "Cp", "note": "Its own record lists a doubt.", "r²SCAN+rVV10": -3.62, "rev-vdW-DF2": -3.22, "RPBE": -0.98}, {"member": "EtCp", "note": "Its own record lists a doubt.", "r²SCAN+rVV10": -3.94, "rev-vdW-DF2": -3.42, "RPBE": -0.36}], "agreement": {"margin": 0.03, "all methods but RPBE": {"on_each_member's_sign": {"agree": 2, "disagree": 0}, "on_each_pair's_order": {"agree": 1, "disagree": 0}}, "all methods": {"on_each_member's_sign": {"agree": 2, "disagree": 0}, "on_each_pair's_order": {"agree": 0, "disagree": 1}}, "rev-vdW-DF2 against r²SCAN+rVV10": {"on_each_member's_sign": {"agree": 2, "disagree": 0}, "on_each_pair's_order": {"agree": 1, "disagree": 0}, "mean_difference": 0.46, "mean_absolute_difference_as_percent_of_the_mean_size": 12.2, "mean_absolute_difference_in_changes_between_members_as_percent_of_their_mean_size": 37.5}, "RPBE against r²SCAN+rVV10": {"on_each_member's_sign": {"agree": 2, "disagree": 0}, "on_each_pair's_order": {"agree": 0, "disagree": 1}, "mean_difference": 3.11, "mean_absolute_difference_as_percent_of_the_mean_size": 82.3, "mean_absolute_difference_in_changes_between_members_as_percent_of_their_mean_size": 293.8}}}]}